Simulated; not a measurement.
{"formula": "Nb3Ge", "space_group": "P4_2/n", "property": "relaxed structure and formation energy", "method": {"name": "r²SCAN", "program": "dft", "known_error": "On alloys and other crystals with few anions or none in our tests, it missed measured formation enthalpies by 0.05 eV per atom and volumes by 1.5% on average. Its competing phases and elements may have used any of our builds. Put on one zero, their energies agreed within 0.13 meV per atom in nine of ten, but about one magnetic run in fifty ended in another state."}, "notes": ["A learned potential took the relaxation's first steps, and DFT finished it. No distortion of lower symmetry was looked for, except any that an order of spins or orbitals brings, so the crystal may be unstable against one.", "The hull is built from a list of measured and predicted phases of these elements, in the same method. Most of those were relaxed by a learned potential and then loosely by DFT, which in a few left the potential's cell as it was.", "In our tests the cohesive energies of 22 transition metals missed by 0.4 eV per atom on average, and a compound carries its elements' errors in proportion.", "The states at the Fermi level are averaged over about 0.1 eV.", "A label such as Nb1 counts that element's sites, in the structure's order.", "The formation energy is relative to bcc Nb and diamond Ge."], "structure": {"origin_choice": 2, "cell": {"a": 10.312, "c": 5.264}, "sites": [["Nb", "8g", 0.037, 0.56, 0.2342], ["Nb", "8g", 0.1017, 0.2333, 0.0295], ["Nb", "8g", 0.1539, 0.666, 0.7134], ["Ge", "8g", 0.0454, 0.2223, 0.5337]], "relaxed_in": "r²SCAN", "before_relaxation": {"source": "a calculated one from the Open Quantum Materials Database", "space_group": "P4_2/n", "origin_choice": 2, "cell": {"a": 10.355, "c": 5.277}, "sites": [["Nb", "8g", 0.0372, 0.5601, 0.235], ["Nb", "8g", 0.1014, 0.2333, 0.0295], ["Nb", "8g", 0.1537, 0.666, 0.7138], ["Ge", "8g", 0.0454, 0.2224, 0.5336]]}}, "values": {"formation_energy_eV_per_atom": -0.376, "energy_above_hull_meV_per_atom": 7, "cohesive_energy_eV_per_atom": 6.17, "band_gap_eV": 0.0, "states_at_fermi_level_per_eV_per_atom": 0.6, "unenhanced_sommerfeld_coefficient_mJ_per_K2_per_mol_of_atoms": 1.42, "density_g_per_cm3": 8.34, "volume_Å3_per_atom": 17.49, "magnetic_order": "none", "dimensions_of_bonding": 3, "is_polar": false, "nearest_neighbours_Å": {"Nb–Ge": 2.61, "Nb–Nb": 2.63}, "neighbours": {"Nb1": "3 Ge (1 at 2.61, 1 at 2.69 and 1 at 2.88 Å) and 10 Nb at 2.86 to 3.24 Å", "Nb2": "4 Ge (1 at 2.62, 2 at 2.68 and 1 at 2.72 Å) and 8 Nb at 2.90 to 3.22 Å", "Nb3": "12 Nb (1 at 2.63 and 11 at 3.00 to 3.24 Å) and 2 Ge at 2.65 and 2.69 Å", "Ge": "9 Nb at 2.61 to 2.88 Å"}, "shortest_distances_of_other_pairs_Å": {"Ge–Ge": 3.78}, "lowest_mixture_of_other_formulas": [{"formula": "Nb2Ge", "space_group": "Pnma", "share_of_atoms": 0.75, "formation_energy_eV_per_atom": -0.511, "structure_is_from": "Alexandria"}, {"formula": "Nb", "share_of_atoms": 0.25}], "energy_above_that_mixture_meV_per_atom": 7}, "measured": ["Measured on Nb3Ge (A15, Pm-3n): Sommerfeld coefficient 7.5 mJ/(K²·mol of atoms).", "Measured on Nb75Ge25 (amorphous): Sommerfeld coefficient 3 mJ/(K²·mol of atoms) (low-temperature specific heat).", "Measured on Nb3Ge (Pm-3n): Sommerfeld coefficient 7.5 mJ/(K²·mol of atoms) (crystalline, heat capacity).", "Measured on Nb3Ge (phase not stated): band gap 0 eV (a metal, no gap).", "Measured on Nb3Ge (Pm-3n): band gap 0 eV (a metal, no gap).", "Measured on Nb3Ge (A15, Pm-3n): band gap 0 eV (a metal, no gap).", "Measured on Nb3Ge (β-W type, Pm-3n): density 8.47 g/cm³ (X-ray density).", "Measured on Nb3Ge (Pm-3n): volume 17.25 Å³/atom (diffraction)."], "notes_on_the_results": {"notes": ["Another structure of this formula, one built by analogy with a form of Ta₃Ge, in space group I-4, lies 29 meV per atom above the crystal.", "The relaxed crystal is itself among the listed phases, one from the Materials Project, and the Materials Project or the COD lists a sample in its space group.", "No lower state came from starting with parallel or opposed spins."]}, "run_times": {"relaxation_and_ground_state": ["The learned potential PET-MAD, first guess at the structure, which DFT may not use (32 atoms): 16 s on 4 vCPUs (AMD EPYC).", "r²SCAN single point, 14 runs: from 7 s (32 atoms, 72 k-points, light settings) to 34 s (64 atoms, 32 k-points, spin-polarised, light settings) on 16 vCPUs, summing to 4.4 min.", "r²SCAN relaxation (32 atoms, 72 k-points, 7 steps): 26 s on 16 vCPUs (AMD EPYC).", "r²SCAN single point with band energies (32 atoms, 80 k-points, bands at 83 k-points): 33 s on 16 vCPUs (AMD EPYC).", "Together these used 87 vCPU-minutes."]}}